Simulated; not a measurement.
{"property": "binding of a point defect to a dislocation", "host": "BP", "host_structure": "zinc-blende", "dislocation": "30° Shockley partial", "burgers_vector": "1/6⟨112⟩, 1.85 Å long", "line": "⟨110⟩", "glide_plane": "{111}", "core": "B core", "form": "glide set, with its core atoms paired along the line", "defect": "interstitial Ni", "series": ["Interstitials at the 30° Shockley partial (B core) in BP, by defect", "Interstitial Ni at the dislocations of BP, by dislocation"], "definition": "The defect's energy in the perfect crystal less that at its best place found at the core, each over the same cell without it, so that a positive value means attraction. The defect is defined by the atoms added and removed, and may take any shape. The main value has the Fermi level at the middle of each method's own gap, and on each side the charge that HSE06 makes stable there, among those found. The cores' own bands keep their filling.", "cell": "A periodic cell of 576 atoms, 12.8 Å long along the line, has two straight dislocations of opposite sign, joined by a ribbon of intrinsic stacking fault. Each lies 15 Å from the nearest other, and the cell was strained to cancel its mean stress, except along the line. The two cores are chemically unlike, and can carry opposite charges, which shifts each one's electrostatic potential. One dislocation takes the defect.", "method": "Plane-wave PAW DFT in our DFT code, at 0 K, with no vibrations or spin–orbit coupling. Every run has a cutoff of 330 eV (the middle of its fade, and below the program's default for many elements) and Gaussian smearing of 0.01 eV. r²SCAN relaxed the structures, at its own lattice. The values in HSE06 and a dielectric-dependent r²SCAN hybrid (11.4% exact exchange, which is 1/ε∞ in r²SCAN) are single points on those. Each supercell's energy follows our DFT code's search for lower electronic states, magnetic ones included. The reference is a perfect supercell of 576 atoms with the same length along the line. Forces are under 0.02 eV/Å, at the k-point (¼, ¼, ¼). Charged cells have Kumagai and Oba's correction, with r²SCAN's static permittivity (a mean of 8.8), and the two cells are aligned by the potential at the atoms farthest from the cores. A charge counts only where our own test finds its carriers bound to the defect, and not spread through the cell or along a core. A carrier that only a hybrid's own relaxation would trap is missed.", "search": "At the core the learned potential PET-OMat made 96 relaxations, from unlike hollows and other places and from random leaps. At each charge of the main search another learned potential relaxed 76 starts. In 176 more in all, the interstitial had changed places with a near atom. DFT relaxed 19 structures: the lowest of those, and at other charges its own lowest and some with a bond opened. The perfect crystal was searched likewise, with 7 in DFT.", "known_errors": "This kind of calculation missed its small check against measurements. In Si, r²SCAN binds neutral O 44% and neutral B 90% more strongly than measured, and neutral Au 53% more weakly, though measurements average over sites. A weaker check of sites, mostly against images of nitride alloys, passed with 9 of 10: in eight cases in GaN, AlN and diamond (four from one experiment) r²SCAN puts the solute on the observed side of the core, as its size alone would, and in GaN it picks the dislocation that gathers more Al, but not the one that gathers more Mg. Binding energies in other hosts, and the charge levels, are unchecked. In 15 repeats, a cell with 1.8 times the atoms changed r²SCAN's binding by 0.025 eV (3%) on average, and by up to 0.08 eV (20%) for a charged dopant in GaAs. In 5, a longer line changed it by 0.016 eV (1%) on average. In 29 random cases, two searches from different seeds, one twice as wide and neither with exchanges of atoms, gave main values within 0.05 eV in 25. For a vacancy and an interstitial in SiC they differed by 0.6 and 0.7 eV (19 and 66%). In 6 cases the energy at some charge differed by over 0.1 eV, so the other charges and the levels are less sure. On 67 bindings in 14 semiconductors, r²SCAN in VASP differed by 0.024 eV (2%) on average, and at most by 0.18 eV (43%), for Cu in InP. That leaves out five in which VASP ended in another spin state, and those in which it gave no value. In 58 tests of r²SCAN, PBEsol and RPBE on small cells, these settings gave forces within 0.5% of those at 600 eV with the default cores.", "charge": {"at_the_core": 0, "in_the_perfect_crystal": 0}, "binding_energy_eV": {"r²SCAN": 1.08, "HSE06": 1.08, "dielectric-dependent r²SCAN hybrid": 1.11}, "by_charge": {"+3": {"r²SCAN at the core": "leaves holes in a band", "r²SCAN in the perfect crystal": "not calculated"}, "+2": {"r²SCAN at the core": "3 B + 3 P at 2.00–2.18 Å, 0.0 μB, but not stable while the clean core is neutral, so the core itself may hold these carriers", "r²SCAN in the perfect crystal": "leaves holes in a band"}, "+1": {"r²SCAN at the core": "2 B + 4 P at 1.98–2.43 Å, 1.0 μB", "r²SCAN in the perfect crystal": "4 B + 6 P at 2.05–2.34 Å, 1.0 μB, and metastable, as freeing carriers to a band gains 0.10 eV"}, "0": {"r²SCAN at the core": "3 B + 3 P at 1.99–2.19 Å, 0.0 μB", "r²SCAN in the perfect crystal": "4 B + 6 P at 2.04–2.34 Å, 0.0 μB", "binding_eV": {"r²SCAN": 1.08, "HSE06": 1.08}}, "−2": {"r²SCAN at the core": "changes the other dislocation's bonds, probably by passing carriers to it", "r²SCAN in the perfect crystal": "not calculated"}}, "charge_levels": {"about": "Transitions between the charges that count, in eV above the perfect crystal's valence edge, so with no shallow, hydrogen-like ones. HSE06 has only the charges that r²SCAN makes stable, or nearly so, in or near its gap, at the core or in the crystal. The core's are given only within the window in which the clean core stays neutral, as judged by the clean array's bands and by opening a bond to trap two carriers.", "r²SCAN": {"crystal's_gap": 1.42, "in_the_perfect_crystal": "none found", "window": [0.15, 1.15], "at_the_core": "none found", "binding_eV_with_the_Fermi_level_at_the_window's_ends": [1.09, 1.08]}, "HSE06": {"crystal's_gap": 1.96, "in_the_perfect_crystal": {"+1/0": 0.24}, "window": [0.16, 1.69], "at_the_core": {"+1/0": 0.72}, "binding_eV_with_the_Fermi_level_at_the_window's_ends": [1.56, 1.08]}}, "by_place": {"about": "r²SCAN's binding at each unlike place that it relaxed, with the charge 0 there and in the perfect crystal.", "columns": ["x from the core's middle (Å)", "y", "the clean site's volume (% over the crystal's)", "nearest atoms", "binding (eV)"], "rows": [[0.2, -1.2, 4.1, "3 B + 3 P at 1.99–2.19 Å", 1.08], [0.5, 0.5, 3.7, "2 B + 4 P at 1.97–2.36 Å", 0.93], [0.3, -1.9, 5.0, "3 B + 3 P at 1.96–2.42 Å", 0.84], [-0.5, 1.1, 1.6, "4 B + 4 P at 2.06–2.54 Å", 0.8]]}, "structures_in_r²SCAN": {"about": "Of the main states. Atoms are given in Å from the guest, with z along the line, and at the core y normal to {111}. The crystal's nearest neighbours are 1.96 Å apart. An interstitial's clean site is the six nearest atoms of the clean cell. A Löwdin charge depends on its basis, and suits only a comparison of the two places.", "clean_core": {"period_ang": 6.42, "in_6.42_ang_of_line": {"rings_of_3_4_5_or_7_atoms": {"5": 3}, "atoms_without_their_four_usual_neighbours": {"B bonded to 1 B and 3 P": 2}}, "shortest_and_longest_bonds_ang": {"B–P": [1.9, 2.07], "B–B": [1.89, 1.89]}, "least_and_greatest_bond_angle_deg": [88, 128]}, "at_the_core": {"ang_from_the_core's_middle": 1.2, "side": "away from the extra half-plane (stretched)", "clean_site's_Voronoi_volume_percent_over_the_crystal's": 4.1, "nearest_atoms": "3 B + 3 P at 1.99–2.19 Å", "host_atoms_that_moved_over_0.3_bonds": 0, "Lowdin_charge_e": 0.65, "moment_added_to_the_cell_muB": 0.0, "atoms": ["Ni 0.00 0.00 0.00", "B 1.69 -0.89 -0.58", "B -0.18 1.87 0.76", "B -1.66 -1.02 0.55", "P 1.80 1.03 -0.31", "P -0.76 -1.66 -1.07", "P -1.88 1.09 0.30", "P -0.54 -1.60 2.24", "B 1.41 -0.96 2.56", "P 2.41 -1.66 1.01", "B -0.07 1.84 2.57", "B -1.64 -0.96 -2.72", "B 2.66 1.68 1.31", "P 1.63 1.01 2.83", "B -2.66 1.68 -1.39"]}, "in_the_perfect_crystal": {"nearest_atoms": "4 B + 6 P at 2.04–2.34 Å", "host_atoms_that_moved_over_0.3_bonds": 0, "Lowdin_charge_e": 0.68, "moment_added_to_the_cell_muB": 0.0, "relaxation_volume_from_the_cell's_pressure_ang3": 7.7, "atoms": ["Ni 0.00 0.00 0.00", "B 0.01 2.04 0.01", "B -1.93 -0.69 0.01", "B 0.97 -0.69 -1.66", "B 0.97 -0.69 1.67", "P -1.90 1.34 0.01", "P 0.96 1.34 -1.64", "P -0.94 -1.35 -1.64", "P 0.96 1.34 1.65", "P -0.95 -1.35 1.65", "P 1.91 -1.35 0.00"]}}, "run_times": ["r²SCAN relaxation of the host alone in the dipole's cell, with a search for lower electronic states, in our DFT code (576 atoms): 23 s on one H100.", "a search of a defect's sites and shapes, with the learned potential PET-OMat, 2 runs (576 atoms): 437 to 708 s each on 16 vCPUs (AMD EPYC 9755).", "r²SCAN relaxation of the defect in the dipole's cell, with a search for lower electronic states, in our DFT code, 19 runs (577 atoms): 26 to 68 s each on one H100.", "relaxations with a learned potential, and not DFT, 14 runs (577 atoms): 5 to 21 s each on one shared H100.", "HSE06 single point of the defect in the dipole's cell, with a search for lower electronic states, in our DFT code, 3 runs (577 atoms): 44 to 67 s each on one H100.", "HSE06 single point of the host alone in the dipole's cell, with a search for lower electronic states, in our DFT code (576 atoms): 33 s on one H100.", "r²SCAN relaxation of carriers that the clean core traps, in the dipole's cell, with a search for lower electronic states, in our DFT code, 2 runs (576 atoms): 23 to 29 s each on one H100.", "dielectric-dependent r²SCAN hybrid single point of the defect in the dipole's cell, with a search for lower electronic states, in our DFT code (577 atoms): 50 s on one H100.", "dielectric-dependent r²SCAN hybrid single point of the host alone in the dipole's cell, with a search for lower electronic states, in our DFT code (576 atoms): 44 s on one H100.", "r²SCAN relaxation of the host alone in the perfect supercell, with a search for lower electronic states, in our DFT code (576 atoms): 20 s on one H100.", "r²SCAN relaxation of the defect in the perfect supercell, with a search for lower electronic states, in our DFT code, 7 runs (577 atoms): 24 to 43 s each on one H100.", "HSE06 single point of the defect in the perfect supercell, with a search for lower electronic states, in our DFT code, 2 runs (577 atoms): 44 to 216 s each on one H100.", "HSE06 single point of the host alone in the perfect supercell, with a search for lower electronic states, in our DFT code (576 atoms): 32 s on one H100.", "dielectric-dependent r²SCAN hybrid single point of the defect in the perfect supercell, with a search for lower electronic states, in our DFT code (577 atoms): 49 s on one H100.", "dielectric-dependent r²SCAN hybrid single point of the host alone in the perfect supercell, with a search for lower electronic states, in our DFT code (576 atoms): 41 s on one H100."]}